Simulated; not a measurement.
{"subject": "Segregation of Ni in place of Cu to the (211) twin boundary of CuAl2 (θ phase)", "series": ["Guests in place of Cu at the (211) twin boundary of CuAl2 (θ phase), in which the guest changes", "Ni in place of Cu at the grain boundaries of CuAl2 (θ phase), in which the boundary changes"], "method": "Plane-wave PAW r²SCAN, at a cutoff of 480 eV, with no spin–orbit coupling, zero-point energy or entropy. The periodic cell has 144 sites and one guest for every 0.74 nm² of the boundary, 8.4 Å from its images. Its size is fixed, and its second boundary, whose atoms are held, is 14.1 Å away. The learned potential PET-MAD proposed forms at the boundary from 43 starts. r²SCAN relaxed 6 of those forms, mostly the likeliest to be lowest. The perfect crystal, in a cell of 96 sites, was searched likewise. Throughout, the perfect crystal included, the guest replaces one Cu atom. It may prefer another sort of site, which isn't compared here. A guest beside a vacancy wasn't tried, and a large one may lie lower there. Relaxations ran to 0.015 eV/Å, looser than the program's default, on 5 k-points with a Gaussian smearing of 0.25 eV. Each energy is a single point on 27 k-points, at a smearing of 0.15 eV, with a search for lower electronic states, extrapolated to no smearing. In those the program solves a few k-points and interpolates to the rest, which isn't its default, and the search's trials take a coarser mesh. The other cells' meshes are about as dense. The other methods are such single points on r²SCAN's lowest structures, scaled to their own volume of CuAl2: PBEsol (360 eV, lengths × 1.0011) and RPBE (360 eV, lengths × 1.0199). Neighbours are an element's atoms up to 1.25 times as far as its nearest. A Bader charge is left out where the program warned that the basins are ill-defined. A segregation energy is a form's energy less that of the guest's lowest form in the perfect crystal, so a negative one means that the boundary binds it. Whether the guest would dissolve or precipitate isn't tested.", "known_errors": "In our tests on 6 cases in conducting compounds, twice the area moved the lowest segregation energy by 0.03 eV on average (3% of the mean size, and at most 0.05 eV), and the change in the work of separation by 0.02 eV on average (2% of the mean size, and at most 0.03 eV). Harder searches on other potentials found a form over 0.05 eV lower, in the bulk or at the boundary, in 1 of 20 random cases, and on the faces in 1 of 20. The wider cells were of NiAl, RuAl and TiN, the searches were in those, ZrN and TaN, and neither had a silicide or an antisite.", "lab_check": "Too few measurements could be compared to pass or fail our segregation energies in conducting compounds. Against the only one, a loosely measured free energy in NiAl, r²SCAN bound the guest too strongly, by 438% of the measured size.", "clean_boundary": {"method": "r²SCAN", "crystal": "θ phase", "disorientation_deg": 68.16, "energy_J_m2": 0.283, "excess_volume_A": -0.0, "work_of_separation_J_m2": 2.2, "roomiest_hole_radius_A": 2.11, "roomiest_hole_radius_in_the_bulk_A": 1.85, "repeat_in_coincidence_cells": 1, "found_by": "A search of 873 trials on interatomic potentials, ranked by the learned PET-MAD, varied the grains' slide, the boundary's number of atoms and its repeat, at the crystal's composition. r²SCAN relaxed the lowest candidates, and this is the lowest of those that ended soundly, or the simplest that ties with it."}, "in_the_perfect_crystal": [{"form": "in place of Cu", "r²SCAN": {"site_without_the_guest": {"neighbours": "2 Cu at a mean 2.40 Å and 8 Al at a mean 2.56 Å", "Voronoi_volume_A3": 12.1}, "guest_to_neighbours_A": {"Cu": [2.42, 2.42], "Al": [2.5, 2.5, 2.5, 2.5, 2.5, 2.5, 2.5, 2.5]}, "guest_Voronoi_volume_A3": 11.5, "largest_move_of_the_host_A": 0.06, "guest_Bader_charge_e": -2.9}}], "at_the_boundary": [{"form": "in place of Cu, 3.1 Å from the plane", "such_places_per_nm2": 2.71, "r²SCAN": {"site_without_the_guest": {"neighbours": "2 Cu at a mean 2.44 Å and 8 Al at a mean 2.53 Å", "Voronoi_volume_A3": 11.9}, "guest_to_neighbours_A": {"Al": [2.4, 2.41, 2.48, 2.5, 2.51, 2.52, 2.52, 2.52], "Cu": [2.44, 2.48]}, "guest_Voronoi_volume_A3": 11.4, "largest_move_of_the_host_A": 0.07, "guest_Bader_charge_e": -3.18, "segregation_energy_eV": -0.18}}, {"form": "in place of Cu, 2.8 Å from the plane", "such_places_per_nm2": 2.71, "r²SCAN": {"site_without_the_guest": {"neighbours": "2 Cu at a mean 2.40 Å and 8 Al at a mean 2.55 Å", "Voronoi_volume_A3": 12.0}, "guest_to_neighbours_A": {"Al": [2.39, 2.42, 2.51, 2.52, 2.52, 2.53, 2.53, 2.53], "Cu": [2.41, 2.44]}, "guest_Voronoi_volume_A3": 11.4, "largest_move_of_the_host_A": 0.07, "guest_Bader_charge_e": -3.02, "segregation_energy_eV": -0.13}}, {"form": "in place of Cu, 0.5 Å from the plane", "such_places_per_nm2": 2.71, "r²SCAN": {"site_without_the_guest": {"neighbours": "2 Cu at a mean 2.49 Å and 8 Al at a mean 2.55 Å", "Voronoi_volume_A3": 12.4}, "guest_to_neighbours_A": {"Cu": [2.42, 2.59], "Al": [2.44, 2.44, 2.47, 2.48, 2.5, 2.51, 2.52, 2.6]}, "guest_Voronoi_volume_A3": 11.7, "largest_move_of_the_host_A": 0.09, "segregation_energy_eV": -0.07}}, {"form": "in place of Cu, 1.8 Å from the plane (the roomiest site)", "such_places_per_nm2": 2.71, "r²SCAN": {"site_without_the_guest": {"neighbours": "2 Cu at a mean 2.42 Å and 8 Al at a mean 2.58 Å", "Voronoi_volume_A3": 12.7}, "guest_to_neighbours_A": {"Cu": [2.41, 2.48], "Al": [2.44, 2.46, 2.5, 2.5, 2.52, 2.55, 2.57, 2.63]}, "guest_Voronoi_volume_A3": 12.1, "largest_move_of_the_host_A": 0.09, "segregation_energy_eV": -0.01}}, {"form": "in place of Cu, 1.7 Å from the plane (the tightest site)", "such_places_per_nm2": 2.71, "r²SCAN": {"site_without_the_guest": {"neighbours": "3 Cu at a mean 2.48 Å and 7 Al at a mean 2.52 Å", "Voronoi_volume_A3": 11.9}, "guest_to_neighbours_A": {"Al": [2.4, 2.43, 2.43, 2.45, 2.45, 2.45, 2.56], "Cu": [2.43, 2.48, 2.6]}, "guest_Voronoi_volume_A3": 11.3, "largest_move_of_the_host_A": 0.09, "guest_Bader_charge_e": -2.81, "segregation_energy_eV": 0.01}}, {"form": "in place of Cu, 0.7 Å from the plane", "such_places_per_nm2": 2.71, "r²SCAN": {"site_without_the_guest": {"neighbours": "3 Cu at a mean 2.42 Å and 8 Al at a mean 2.67 Å", "Voronoi_volume_A3": 12.7}, "guest_to_neighbours_A": {"Cu": [2.41, 2.44, 2.5], "Al": [2.46, 2.46, 2.49, 2.52, 2.59, 2.61, 2.64]}, "guest_Voronoi_volume_A3": 12.1, "largest_move_of_the_host_A": 0.15, "segregation_energy_eV": 0.18}}], "lowest_form": {"segregation_energy_eV": {"r²SCAN": -0.18, "PBEsol": -0.17, "RPBE": -0.16}, "agreement": "The methods agree on the sign. In r²SCAN, PBEsol and RPBE the boundary binds the guest. They span 0.02 eV, or 11% of the largest."}, "cohesion": {"method": "The cell is parted at the weakest cut that was found for the clean boundary (others may be as weak) by 13 Å of vacuum, with a dipole correction, and relaxed. The change in the work of separation is the guest's energy on the faces less that in its lowest form at the boundary (Rice and Wang's measure), so a positive one strengthens it and a negative one embrittles it. This is ideal brittle parting, with no plasticity, and it matters only as far as the guest gathers there. r²SCAN relaxed 3 of the potential's forms on the faces.", "lab_check": "Too few measurements could be compared to pass or fail our changes to cohesion in conducting compounds. r²SCAN had the right sign for 0 of 2 guests that mechanical tests find to strengthen NiAl's boundaries, or for 2 of 2 with the guest left where the cut finds it. No other compound was checked.", "with_the_guest_in_its_lowest_form_on_or_just_under_either_face": {"form": "in place of Cu, 2.2 Å beneath the outermost plane of a face that ends in Al and Cu", "r²SCAN": {"site_without_the_guest": {"neighbours": "2 Cu at a mean 2.42 Å and 8 Al at a mean 2.54 Å", "Voronoi_volume_A3": 12.0}, "guest_to_neighbours_A": {"Al": [2.42, 2.42, 2.48, 2.48, 2.51, 2.51, 2.53, 2.55], "Cu": [2.44, 2.46]}, "guest_Voronoi_volume_A3": 11.5, "largest_move_of_the_host_A": 0.1, "change_in_work_function_eV": 0.0, "segregation_energy_eV": -0.14}, "change_in_work_of_separation_eV_per_guest": {"r²SCAN": 0.04, "PBEsol": 0.04, "RPBE": 0.04}, "at_this_coverage": {"r²SCAN": {"J_m2": 0.01, "percent_of_the_clean_work": 0.4}}, "agreement": "In r²SCAN, PBEsol and RPBE the value is within 0.05 eV of zero."}, "with_the_guest_left_where_that_cut_finds_it": "the same form"}, "structure": {"about": "The lowest form at the boundary, relaxed in r²SCAN, in Å, from the guest outwards. The boundary is normal to z.", "cell": [[6.84, -4.802, 0.0], [1.689, 9.603, 0.0], [0.0, 0.0, 28.107]], "atoms": "Ni 0.00 0.00 0.00; Al 0.86 1.05 -1.98; Al -1.47 -0.87 -1.69; Cu 1.53 -1.47 1.21; Al -2.26 0.38 0.94; Cu -1.48 1.56 -1.24; Al -0.82 -2.27 0.66; Al 2.27 0.85 0.62; Al 1.49 -1.55 -1.31; Al 0.02 0.08 2.52; Al 0.00 2.43 0.65; Al 3.78 0.68 -1.54; Cu 2.24 -0.39 -3.49; Cu -2.32 -3.25 -1.21; Al -3.82 -1.74 0.23; Al 2.37 3.23 -1.33; Cu -2.32 0.41 3.52; Al -2.32 -2.06 2.89; Al -1.46 2.74 2.89; Al 1.46 -3.94 0.65; Al 1.51 2.20 3.31; Al 0.02 -3.75 -2.01; Cu 2.35 3.34 1.20; Al -2.98 3.05 0.22; Al 0.68 -2.60 3.32; Al 3.02 -0.45 3.02; Al -0.67 3.92 -1.72; Al -0.09 -0.35 -4.39; Al -0.83 2.30 -3.76; Cu -3.81 -1.76 -2.32; Al -1.69 -2.50 -3.75; Cu 3.04 -2.92 2.36; Cu -3.01 3.02 -2.33; Cu -0.81 -1.05 4.68; Cu 0.83 4.81 0.02; Cu 3.86 1.88 2.36; Al 2.34 2.04 -4.03; Al -3.04 0.24 -4.08; Al 1.51 -2.76 -4.03; Al 2.92 -4.12 -1.53; Al -0.83 -4.71 2.57; Al 1.53 -0.19 5.25; Al -1.48 5.19 0.97; Al -0.81 1.42 5.31; Cu 0.02 3.75 4.69; Cu -1.58 1.22 -5.83; Al 0.75 4.46 -4.39; Cu -3.09 2.78 -4.78; Cu 1.40 -5.20 -3.49; Cu 0.69 -2.52 5.86; Al 2.17 -5.25 3.02; Al 3.04 -2.84 4.92; Cu -1.48 5.22 3.52; Cu 1.53 2.28 5.86; Al 2.26 -0.49 -6.06; Al -1.65 -3.37 5.31; Cu -3.95 -2.02 -4.76; Al -3.16 -0.70 5.66; Al 3.87 1.97 4.91; Al 0.80 2.10 -6.33; Al -2.22 5.03 -4.10; Al -0.04 -2.70 -6.32; Cu -0.07 -0.23 -6.98; Al -2.41 -1.09 -6.53; Cu -2.42 -3.57 -5.83; Al 0.68 -4.99 5.26; Al -0.81 -1.00 7.22; Al -2.32 4.11 5.66; Al -1.57 3.71 -6.54; Cu 3.02 0.84 7.07; Al 3.76 1.62 -6.82; Al -2.32 1.71 7.51; Al 2.91 -3.19 -6.82; Al 0.69 1.11 7.99; Al 2.15 -1.49 7.72; Al 1.41 -5.30 -6.06; Al 0.04 3.81 7.23; Cu 0.77 4.58 -6.97; Cu 2.18 -3.96 7.07; Cu 1.41 -1.67 -8.18; Al -1.57 1.31 -8.39; Al -3.16 -3.09 7.51; Al -0.15 -3.69 7.99; Cu -3.16 -0.61 8.21; Al 1.42 0.80 -8.79; Cu 2.26 3.14 -8.18; Al -0.93 -1.36 -9.12; Al -2.41 -3.49 -8.39; Cu -2.31 4.20 8.21; Al -3.93 -0.81 -8.73; Cu -1.63 -2.15 9.28; Al 0.57 -4.00 -8.79; Cu -0.79 2.65 9.28; Al -0.08 3.44 -9.12; Al 1.30 -6.29 7.72; Al -1.67 0.39 9.94; Al -3.09 3.99 -8.73; Al 0.60 -1.42 9.99; Al 3.05 0.98 9.66; Cu 3.77 1.66 -9.35; Cu 2.92 -3.14 -9.35; Al 2.21 -3.82 9.66; Cu 0.71 1.01 10.56; Al 1.45 3.39 9.99; Cu -2.42 0.19 -10.52; Al 1.43 -1.60 -10.74; Al -0.07 1.05 -11.03; Al -3.88 -1.67 10.29; Al -3.04 3.13 10.29; Cu -0.13 -3.79 10.56; Al -0.82 5.19 9.94; Al 2.27 3.21 -10.74; Al -0.91 -3.75 -11.03; Al -2.42 2.67 -11.16; Cu -1.57 4.99 -10.52; Cu -0.93 -1.29 -11.68; Al -3.27 -2.13 -11.16; Al 2.92 0.52 -11.48; Cu -0.91 2.38 11.72; Cu -1.76 -2.42 11.72; Cu -0.08 3.51 -11.68; Al 2.08 -0.45 12.03; Al 2.08 -4.28 -11.48; Al -0.84 -0.07 12.51; Al -3.24 1.49 12.33; Al 1.42 2.18 12.71; Al 0.58 -2.62 12.71; Cu 1.43 2.06 -12.85; Cu 0.58 -2.74 -12.85; Al 1.24 -5.25 12.03; Cu -3.27 -0.95 12.83; Al -2.43 0.21 -13.08; Al 0.00 4.74 12.51; Al 0.62 -0.27 -13.42; Cu -2.43 3.85 12.83; Al 2.94 -1.89 -13.38; Al -2.39 6.29 12.33; Al -0.92 2.36 -13.83; Al -1.58 5.01 -13.08; Al -1.77 -2.45 -13.83; Al -0.22 -5.07 -13.42; Cu 2.95 0.60 -14.04; Cu 2.10 -4.20 -14.04; Al 2.09 -6.69 -13.38"}, "run_times": ["relaxations with the learned potential PET-MAD, which propose the guest's sites, 3 runs (96 to 144 atoms): 60 to 122 s each on 16 vCPUs (AMD EPYC, Intel Xeon).", "r²SCAN relaxation, 12 runs (96 to 144 atoms): 92 to 1,052 s each on 8 vCPUs (AMD EPYC, AMD EPYC 9755, Intel Xeon).", "r²SCAN single point, with a search for lower electronic states, in the DFT code (96 atoms): 450 s on 8 vCPUs (AMD EPYC).", "r²SCAN single point, with a search for lower electronic states, in the DFT code (96 atoms): 21 s on one H100.", "PBEsol stresses of the perfect crystal, for its lattice, in the DFT code (6 atoms): 51 s on 16 vCPUs (AMD EPYC).", "PBEsol single point, with a search for lower electronic states, in the DFT code, 2 runs (96 atoms): 150 to 183 s each on 8 vCPUs (AMD EPYC).", "RPBE stresses of the perfect crystal, for its lattice, in the DFT code (6 atoms): 49 s on 16 vCPUs (AMD EPYC).", "RPBE single point, with a search for lower electronic states, in the DFT code, 2 runs (96 atoms): 180 to 182 s each on 8 vCPUs (AMD EPYC).", "r²SCAN single point, with a search for lower electronic states, in the DFT code, 8 runs (144 atoms): 592 to 1,053 s each on 16 vCPUs (AMD EPYC, AMD EPYC 9755, Intel Xeon).", "PBEsol single point, with a search for lower electronic states, in the DFT code, 4 runs (144 atoms): 188 to 919 s each on 16 vCPUs (AMD EPYC, AMD EPYC 9755, Intel Xeon).", "RPBE single point, with a search for lower electronic states, in the DFT code, 4 runs (144 atoms): 192 to 855 s each on 16 vCPUs (AMD EPYC, Intel Xeon).", "r²SCAN relaxation, 3 runs (144 atoms): 177 to 337 s each on 16 vCPUs (AMD EPYC, Intel Xeon, Intel Xeon 6975P-C).", "r²SCAN single point, with a search for lower electronic states, in the DFT code (144 atoms): 286 s on 32 vCPUs (Intel Xeon)."]}